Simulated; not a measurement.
{"formula": "La3Pd4Cu4", "space_group": "Immm", "property": "electric field gradients and quadrupole couplings", "method": {"name": "r²SCAN", "program": "our DFT code", "known_error": "In our tests on 74 crystals, 83 quadrupole couplings of various elements lay typically 10% from the measured ones, and within 25% four times in five, though small ones can be far off."}, "notes": ["The gradients are for atoms at rest. Vzz is the tensor's principal value of largest size. A coupling is the size of eQVzz/h, for the isotope's tabulated quadrupole moment Q (Stone, IAEA, INDC(NDS)-0833, 2021). A site's number counts its element's sites in the structure's order.", "The gradient at Pd is what is left of large parts that cancel. In our repeats of gradients over 0.3 × 10²¹ V/m² that passed our other checks, our DFT code's and VASP's sizes differed by over a quarter at 3 of 36 sites of Pd and 12 of 55 of Pt."], "caution": "Some of these results are doubtful; see the notes after them.", "values": {"sites": {"La1": {"Vzz_1e21_V_per_m2": 8.19, "asymmetry": 0.29, "isotope": "139La", "quadrupole_coupling_size_MHz": 40.8, "highest_NQR_line_MHz": 8.66}, "La2": {"Vzz_1e21_V_per_m2": -2.85, "asymmetry": 0.01, "isotope": "139La", "quadrupole_coupling_size_MHz": 14.2, "highest_NQR_line_MHz": 3.04}, "Pd": {"Vzz_1e21_V_per_m2": -2.51, "asymmetry": 0.84, "isotope": "105Pd", "quadrupole_coupling_size_MHz": 40.0, "highest_NQR_line_MHz": 10.9}, "Cu1": {"Vzz_1e21_V_per_m2": 5.83, "asymmetry": 0.79, "Vzz_axis": "along a", "isotope": "63Cu", "quadrupole_coupling_size_MHz": 31.0, "highest_NQR_line_MHz": 17.0}, "Cu2": {"Vzz_1e21_V_per_m2": 4.7, "asymmetry": 0.22, "Vzz_axis": "along c", "isotope": "63Cu", "quadrupole_coupling_size_MHz": 25.0, "highest_NQR_line_MHz": 12.6}}}, "structure": {"cell": {"a": 4.22, "b": 7.03, "c": 14.53}, "sites": [["La", "2a", 0, 0, 0], ["La", "4j", 0.5, 0, 0.357], ["Pd", "8l", 0, 0.3027, 0.3354], ["Cu", "4h", 0, 0.1723, 0.5], ["Cu", "4i", 0, 0, 0.2105]], "relaxed_in": "r²SCAN", "starting_structure": "a calculated one from the Alexandria database"}, "ground_state": {"method": "r²SCAN", "program": "our DFT code", "energy_above_hull_meV_per_atom": 93, "magnetic_order": "none"}, "notes_on_the_results": {"notes": ["By Löwdin's projections, Cu1's d orbitals hold 9.74 electrons, and dxy + dx²−y² − (dxz + dyz)/2 − dz² is +0.02, with z along the axis of Vzz; Cu2's d orbitals hold 9.74 electrons, and dxy + dx²−y² − (dxz + dyz)/2 − dz² is +0.02, with z along the axis of Vzz. These counts move charge from anions to cations, so they compare only between sites with like neighbours, and to about 0.03 electron. A positive imbalance makes Vzz more positive, but uneven p orbitals, which aren't counted, often outweigh it.", "At La1, La2 and Pd, a coarser mesh of k-points may change the gradient by up to a quarter, or by 0.04 × 10²¹ V/m² where it is small.", "Where the asymmetry is near 1, Vzz's sign and axis say little."]}, "run_times": {"this_property": ["Our DFT code, r²SCAN single point with electric field gradients (11 atoms, 1,024 k-points): 43 s on 16 vCPUs (Intel Xeon).", "Our DFT code, r²SCAN single point with electric field gradients (11 atoms, 432 k-points): 62 s on 4 vCPUs (Intel Xeon).", "Our DFT code, r²SCAN single point (11 atoms, 432 k-points): 1.9 min on 4 vCPUs (Intel Xeon).", "Together these used 23 vCPU-minutes."]}}